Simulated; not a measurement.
{"formula": "CsAuBr4", "space_group": "P2_1/c", "property": "Mössbauer parameters", "of": {"nucleus": "197Au"}, "method": {"name": "r²SCAN+rVV10", "program": "dft", "known_error": "Those of linear gold(I) were 11 to 38% too small, and those of square-planar gold(III) up to 1.9 mm/s off, most of all where the measured one is near zero."}, "notes": ["Spin–orbit coupling is left out, which can move the gradients at and beside Au. In our tests it moved some heavy elements' by next to nothing, and Bi's in Bi₂Se₃ by over half.", "The remaining notes are on the crystal's structure and ground state.", "In our tests on compounds of Rh, Ir, Pd, Pt or Au with oxygen or a halogen, the gap in r²SCAN+rVV10 was typically 30 to 50% narrower than HSE06's, which may itself be too wide.", "With spin–orbit coupling a gap in r²SCAN+rVV10 is usually too narrow, so it needn't be nearer the real one than the gap without."], "values": {"sites": {"Au": {"isomer_shift_mm_per_s": null, "quadrupole_splitting_mm_per_s": 0.52, "Vzz_1e21_V_per_m2": 4.7, "asymmetry": 0.52, "Vzz_axis": "at 90° to its shortest bond (to Br)"}}}, "structure": {"cell": {"a": 7.575, "b": 6.319, "c": 10.447, "beta": 122.62}, "sites": [["Cs", "2a", 0, 0, 0], ["Au", "2d", 0.5, 0, 0.5], ["Br", "4e", 0.1218, 0.009, 0.3876], ["Br", "4e", 0.4528, 0.707, 0.3292]], "relaxed_in": "r²SCAN+rVV10", "starting_structure": "a calculated one from the Open Quantum Materials Database"}, "ground_state": {"method": "r²SCAN+rVV10", "program": "dft", "energy_above_hull_meV_per_atom": 0, "magnetic_order": "none"}, "notes_on_the_results": {"notes": ["The parameters are for atoms at rest. Velocities are for the γ ray of 77.3 keV. The splitting has the sign of eQVzz, for the ground level's tabulated quadrupole moment Q of +547 mb (Stone, IAEA, INDC(NDS)-0833, 2021).", "At Au the isomer shift comes out as +0.64 mm/s.", "By Löwdin's projections in the DFT code, Au's d orbitals hold 9.36 electrons, and dxy + dx²−y² − (dxz + dyz)/2 − dz² is −0.50, with z along the axis of Vzz. These counts move charge from anions to cations, so they compare only between sites with like neighbours, and to about 0.03 electron. A positive imbalance makes Vzz more positive, but uneven p orbitals, which aren't counted, often outweigh it.", "The isomer shift is against a source in Pt, from the density at the nucleus by a straight line that is fitted to the measured shifts of 12 sites. It misses those by nearly a fifth of their range, so the shift isn't given as a value."]}, "run_times": {"this_property": ["r²SCAN+rVV10 single point with electric field gradients (12 atoms, 90 k-points): 40 s on 4 vCPUs (Intel Xeon).", "r²SCAN+rVV10 single point (12 atoms, 90 k-points): 17 s on 16 vCPUs (Intel Xeon).", "Together these used 7.2 vCPU-minutes."]}}